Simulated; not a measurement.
{"formula": "Ga3Te3I", "space_group": "Pnma", "property": "band gap", "method": {"name": "HSE06, without phonons or spin–orbit coupling, but for the values that name the coupling", "program": "dft", "known_error": "In our tests on 150 semiconductors to which it gave 1 to 4 eV, HSE06 missed the measured gap by 0.3 eV on average, and was up to about 1 eV too narrow in ionic ones."}, "notes": ["HSE06's band edges were sought on its k-mesh, at points where the ground state's bands lie at or near their edges, and where its own levels pointed to a narrower gap. So a place that symmetry doesn't fix is usually taken from those bands, and is only rough.", "The change that spin–orbit coupling makes to the gap is from HSE06 made self-consistent with it.", "In our tests on 16 gaps under 4 eV, HSE06 with the coupling was 0.2 eV narrower than measured on average, and it can be 1 eV narrower in an ionic crystal.", "Coordinates of k are in the reciprocal axes of the conventional cell."], "values": {"band_gap_eV": 1.96, "gap_type": "indirect", "valence_top_at": "near k = (0.36, 0.05, 0.17)", "conduction_bottom_at": "Γ", "least_direct_gap_eV": 2.14, "least_direct_gap_at": "Γ", "band_gap_with_spin_orbit_eV": 1.87, "least_direct_gap_with_spin_orbit_eV": 1.91}, "structure": {"cell": {"a": 11.205, "b": 4.1, "c": 19.59}, "sites": [["Ga", "4c", 0.0584, 0.25, 0.0996], ["Ga", "4c", 0.1605, 0.25, 0.6325], ["Ga", "4c", 0.1729, 0.25, 0.9939], ["Te", "4c", 0.0838, 0.25, 0.8686], ["Te", "4c", 0.1722, 0.25, 0.4983], ["Te", "4c", 0.2325, 0.25, 0.1926], ["I", "4c", 0.4433, 0.25, 0.8295]], "relaxed_in": "r²SCAN+rVV10", "starting_structure": "a measured one from the Crystallography Open Database"}, "ground_state": {"method": "r²SCAN+rVV10", "program": "dft", "energy_above_hull_meV_per_atom": 0, "band_gap_eV": 1.56, "band_gap_with_spin_orbit_eV": 1.47, "magnetic_order": "none"}, "notes_on_the_results": {"notes": ["At their nearest, the two edges' k-points lie 0.22 Å⁻¹ apart."]}, "run_times": {"this_property": ["HSE06 single point with band energies, 2 runs (28 atoms): 45 s (6 k-points, bands at 1 k-point) and 63 s (10 k-points, bands at 6 k-points) on 32 vCPUs (AMD EPYC).", "HSE06+SOC single point with band energies (28 atoms, 6 k-points, bands at 1 k-point): 2.8 min on 32 vCPUs (AMD EPYC).", "Together these used 2.4 vCPU-hours."]}}